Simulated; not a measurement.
{"formula": "U2Co21B6", "space_group": "Fm-3m", "property": "dilute substitutional solute", "of": {"solute": "Mn"}, "method": {"name": "r²SCAN supercell, relaxed in a fixed cell and corrected for its strain", "program": "dft", "known_error": "In pure non-magnetic metals, plain r²SCAN missed 22 measured heats of solution by 0.13 eV on average and up to 0.5, 32 changes of volume by 0.6 Å³ and up to 3.8, with transition metals' the worst, and 18 bindings with a vacancy by 0.07 eV and up to 0.2, and all three heats at saturation were 0.3 to 0.7 eV too high; no compound was checked; no magnet was checked in this functional."}, "notes": ["One atom of Mn took the place of one of Co or U or B in a ferrimagnetic supercell of 116 atoms that repeats every 10.6 Å, and the atoms were relaxed in the fixed cell. Each of five unlike sites was calculated.", "An element's sites are numbered in the order in which the structure lists them.", "The values leave out spin–orbit coupling.", "The remaining notes are on the crystal's structure and ground state.", "r²SCAN puts the magnetic metals Cr, Fe and Co too low in energy beside many of their compounds, so one that has been made can seem unstable, most of all where that element is among its competing phases.", "A partly filled 5f shell has several states in r²SCAN, and a calculation can end in one that is up to 0.1 eV per atom above the lowest, with another gap and another ranking of the magnetic orders. In our tests, r²SCAN's volumes for metals with moments on uranium ran from 4% too small to 7% too large.", "DFT can miss strong correlation in the 5f bands of uranium, so the real states at the Fermi level may be quite different.", "r²SCAN can give a metal moments that are too large, or that the real one lacks, and can choose the wrong order."], "caution": "The crystal's structure or ground state is in some doubt; see the notes after the results.", "structure": {"cell": {"a": 10.554}, "sites": [["U", "8c", 0.25, 0.25, 0.25], ["Co", "4a", 0, 0, 0], ["Co", "32f", 0.3829, 0.3829, 0.3829], ["Co", "48h", 0, 0.1697, 0.1697], ["B", "24e", 0.2737, 0, 0]], "relaxed_in": "r²SCAN", "starting_structure": "a measured one from the Crystallography Open Database"}, "values": {"replaces": "Co", "site": ["Co", "4a", 0, 0, 0], "heat_of_solution_from_its_element_eV": -0.71, "chemical_potential_of_the_replaced_atom_for_that_heat_from_its_element_eV": 0.0, "heat_of_solution_at_saturation_eV": -0.15, "change_of_volume_Å3_per_solute_atom": 2.5, "solute_moment_μB": 3.5}, "ground_state": {"method": "r²SCAN", "program": "dft", "energy_above_hull_meV_per_atom": 6, "magnetic_order": "ferrimagnetic"}, "notes_on_the_results": {"notes": ["Its heat of solution on Co1 is −0.71 eV, counted from antiferromagnetic δ-Mn (space group Im-3m, lower in r²SCAN than its usual form), so dissolving it gives off heat. That is for the growth of the host that favours the solute most, with a chemical potential, counted from the element at 0 K, of 0.00 eV for Co, in equilibrium with elemental Co. The heat would be −0.17 eV on Co3, −0.03 eV on Co2, 0.08 eV on U and 2.61 eV on B, in the growth that favours each. At saturation the heat on Co1 is −0.15 eV, with chemical potentials, counted from the elements at 0 K, of −0.55 eV for Mn and 0.00 eV for Co, in equilibrium with elemental Co, solid CoB from the Materials Project and solid MnCoB from Alexandria. That heat depends on how stable solid MnCoB really is, for which only a predicted structure was used. With little or no cost even then, it may dissolve far beyond the dilute limit, or form a compound that isn't listed.", "With the Mn on Co1, relaxing moves the nearest atoms: 12 Co by 0.03 Å outwards; 6 B by 0.03 Å inwards. The Mn stays on the site, and as nearest neighbours has 12 Co at 2.57 Å and 6 B at 2.86 Å. By the cell's stress and the host's bulk modulus, each atom of Mn would swell the crystal by 2.5 Å³, or 25% of a mean atom's volume. The Mn has a moment of 3.51 μB, along the host's. It changes the crystal's net moment by +2.13 μB.", "On Co3 the Mn would change the volume by +2.9 Å³, has a moment of 3.08 μB along the host's, and has 2 B at 2.17 Å and 6 Co at 2.46 to 2.58 Å. On Co2 it would change the volume by +2.1 Å³, has a moment of 2.66 μB along the host's, and has 3 B at 2.16 Å, 3 Co at 2.47 Å and 1 U at 2.51 Å. On U it would change the volume by −4.1 Å³, has a moment of 3.59 μB along the host's, and has 16 Co at 2.43 to 2.85 Å. On B it would change the volume by +12.8 Å³, has a moment of 2.79 μB along the host's, and has 8 Co at 2.25 to 2.29 Å.", "No site between the atoms was calculated. Each cell was relaxed again after the Mn had been pushed 0.3 Å off its place, so that no symmetry could hold it. That gained no more than 0.02 eV. A lower form may still have been missed. Zero-point motion and the entropy of vibrations are left out.", "The remaining notes are on the crystal's structure and ground state.", "The ground state's moments on uranium are the spins alone, without the orbital moments that spin–orbit coupling brings. The real moments on uranium, and their order, may be quite different, and in many such metals they vanish."]}, "run_times": {"this_property": ["Choice of a supercell, 2 runs: 2 s each on 16 vCPUs (AMD EPYC).", "r²SCAN single point, 18 runs (spin-polarised): from 58 s (29 atoms, 8×8×8 k-mesh) to 29 min (116 atoms, 128 k-points) on 16 vCPUs, summing to 2.2 h.", "r²SCAN relaxation in a fixed cell, 16 runs (116 atoms, 3×3×3 k-mesh, spin-polarised): from 96 s (4 steps) to 23 min (5 steps) on 16 vCPUs, summing to 2.7 h.", "Together these used 79 vCPU-hours.", "Its runs, timed or not, include those on the perfect crystal, but not any shared ones behind its elements' energies and its competing phases."]}}